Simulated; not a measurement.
{"formula": "Nb2MoO8", "space_group": "P1", "property": "point defect", "of": {"defect": "O vacancy", "site": ["O", "1a", 0.9983, 0.5542, 0.0014]}, "method": {"name": "r²SCAN supercell at one k-point, searched from several starting structures in PBEsol, relaxed in VASP, given its energies by single points in our DFT code, corrected for its size, and set against HSE06's band edges", "program": "VASP 6.6.1 for the supercells' structures, with our DFT code for their energies, our DFT code for the band edges and the permittivity, and pydefect 0.10.1 for the correction", "known_error": "Seven anion vacancies' levels were 0.6 eV from measured ones on average; formation energies were 0.5 eV off for Schottky and Frenkel pairs, nearly all in halides, and a like calculation of neutral oxygen vacancies was 0.8 eV off. All those tests but the oxygen vacancies' had VASP's energies for the supercells, and not our DFT code's. The cells weren't relaxed again in our DFT code, which would usually change the energies only slightly."}, "notes": ["In such a compound of Mo and Nb, HSE06's gap may be too wide as well as too narrow, and the levels' depths err with it. The edges' error also passes into the formation energies of charged states, and of those with a shallow or localised carrier.", "The remaining notes are on the crystal's structure and ground state.", "The gap in r²SCAN is typically 20 to 30% too narrow, by our tests."], "caution": "Some of these results are doubtful; see the notes after them.", "structure": {"cell": {"a": 3.855, "b": 3.982, "c": 10.274, "alpha": 89.59, "beta": 79.19, "gamma": 89.85}, "sites": [["Nb", "1a", 0, 0, 0], ["Nb", "1a", 0.3686, 0.1323, 0.2625], ["Mo", "1a", 0.2764, 0.1532, 0.6317], ["O", "1a", 0.1059, 0.0658, 0.8135], ["O", "1a", 0.238, 0.5828, 0.6315], ["O", "1a", 0.2877, 0.0742, 0.4492], ["O", "1a", 0.3681, 0.5784, 0.2603], ["O", "1a", 0.4761, 0.0607, 0.0486], ["O", "1a", 0.7226, 0.0939, 0.6315], ["O", "1a", 0.8936, 0.072, 0.2135], ["O", "1a", 0.9983, 0.5542, 0.0014]], "relaxed_in": "r²SCAN", "starting_structure": "a calculated one from the Alexandria database"}, "values": {"host_band_gap_eV": 3.29, "stable_charges": [2, 1], "further_charges_may_be_stable": true, "transition_levels": [{"charges": "+2/+1", "above_valence_band_eV": null, "below_conduction_band_eV": null}], "formation_energy_with_fermi_level_at_valence_band_top_eV": {"+2": -3.96, "+1": null}, "formation_energy_with_fermi_level_in_mid_gap_eV": -0.66, "growth_for_these_energies": {"favours_the_defect": "most", "chemical_potentials_from_elements_at_0_K_eV": {"O": -1.22}, "in_equilibrium_with": ["the phases into which the crystal would decompose, in its place", "solid MoO₃ from the Materials Project", "solid Mo₉O₂₆ from the Materials Project"]}, "opposite_growth": {"chemical_potentials_from_elements_at_0_K_eV": {"O": -1.1}, "in_equilibrium_with": ["the phases into which the crystal would decompose, in its place", "O₂ gas at 1000 K and 1 bar"], "adds_to_formation_energy_eV": 0.12}, "unpaired_electrons": {"+2": 0, "+1": 1}}, "ground_state": {"method": "r²SCAN", "program": "our DFT code", "energy_above_hull_meV_per_atom": 14, "magnetic_order": "none"}, "notes_on_the_results": {"notes": ["Charges from +2 to 0 were calculated, in a supercell of 88 atoms whose images lie 11.1 Å apart. There, at one mean-value k-point, away from Γ, VASP relaxed eight defect structures with PBEsol, and then, with r²SCAN, the best at each charge that the defect held. A relaxation stops, often at its first step in the second functional, once it is predicted to gain under 4 meV more in the first or 8 meV in the second, and that gain is counted. One that runs out of steps may have up to 50 meV left. The size correction (after Kumagai and Oba) uses a static permittivity of 11 to 36 by axis. Of three sites it is on the one that is lowest at a charge of +2, by 0.34 and 2.36 eV in PBEsol. Its other charges were started only there, and on another site its levels may differ. Of the eight sites that O has, only three were calculated.", "Aligned by the mean electrostatic potential, HSE06's valence-band top lies 0.69 eV below r²SCAN's, and its conduction-band bottom 0.30 eV above r²SCAN's, whose gap is 2.30 eV with the supercell's settings. Unless it is said below, a deep level stays put while those edges move, so its depth changes by that edge's shift.", "The formation energies and levels are from single points in our DFT code with r²SCAN, at the same k-point, on the structures that VASP relaxed: the perfect cell's and the defect's at a charge of +2, and also as the trapped electron distorts it. The elements' energies are our DFT code's too, as the chemical potentials are. The structures, the spins, the orbitals that decide which states count, the band masses and the relaxation that follows a capture are VASP's. So are r²SCAN's own gap and band edges above.", "It isn't known whether the defect can turn negative.", "At a charge of +2, its nearest Nb (at first 1.78 Å away) moves about 0.6 Å outwards. At a charge of +1 the defect has the localised electron. 51% of its orbital is on one Mo, with 8% on another Mo and 7% on one O nearby. The first Mo's 6 bonds to O, of 1.71 to 2.26 Å, change by between −0.06 and +0.10 Å.", "These energies put the crystal 14 meV per atom above its competing phases of other formulas, which is within the functional's error, so it is taken as level with them, which narrows the chemical potentials' range or fixes them.", "The following capture's numbers are only for information, and aren't settled, since the energy of one of its two charges isn't. At a charge of +1 the defect can capture a hole from the valence-band top, which frees 2.61 eV. The atoms then move, by 2.8 amu^½ Å in mass-weighted distance, and give 0.77 eV to phonons, so the emission peaks at 1.83 eV. Of that relaxation, 0.27 eV is the correction for the cell's size, mostly for the ions' polarisation beyond it. The motion and its forces are only those within the cell. By the forces that set off that motion, the phonons' mean energy is 86 meV, and so the Huang–Rhys factor is 9.0. That makes the band 0.61 eV wide at half its height in the cold, and 0.63 eV at 300 K. The two states' parabolas cross 1.1 eV up, which is the classical barrier to capture without light. Any error in HSE06's gap passes into these energies.", "At a charge of +1 the electron is loosely trapped. In our tests such ones came out up to 1.1 eV deeper than in HSE06, so that charge's energy and levels aren't settled. Whether a charge more negative than +1 is stable isn't known, since that turns on an energy that this method can't give.", "These numbers aren't settled, and are only for information. With the Fermi level at the valence-band top, the formation energy came out at −1.35 eV at a charge of +1 and 1.90 eV or less at 0. A bound isn't a run's energy, but that of the next charge with a weakly bound carrier added. A localised carrier's energy is from an orbital of the distorted cell without it, and moves with its band edge from r²SCAN to HSE06. Counted from the valence-band top, the runs put the level (+2/+1) at 2.60 eV.", "O₂ is taken as no richer than at 1000 K and 1 bar, and all else is at 0 K. With the Fermi level less than 1.98 eV above the valence-band top its energy is below zero, so it would form until it had pushed the Fermi level back."]}, "run_times": {"this_property": ["Our DFT code, r²SCAN single point (11 atoms, 60 k-points): 9 s on 4 vCPUs (AMD EPYC).", "Our DFT code, HSE06 single point with band energies (11 atoms, 60 k-points, bands at 4 k-points): 82 s on 16 vCPUs (AMD EPYC).", "Our DFT code, r²SCAN single point with band energies (11 atoms, 128 k-points, bands at 4 k-points): 18 s on 4 vCPUs (AMD EPYC).", "Our DFT code, r²SCAN DFPT Γ-point phonons, permittivity and Born charges with their ground state (11 atoms, 112 k-points, further k-points of its own for the field's response): 43 s on 16 vCPUs (AMD EPYC).", "pydefect, finite-size charge corrections, 11 runs: 2 to 8 s each on 4 vCPUs, summing to 37 s.", "Our DFT code, r²SCAN single point, 3 runs (1 k-point): from 21 s to 54 s (both of those: 87 atoms, charged cell) on 4 vCPUs (Intel Xeon), summing to 2.0 min.", "Our DFT code, r²SCAN single point with band energies (11 atoms, 128 k-points, bands at 18 k-points): 39 s on 4 vCPUs (Intel Xeon).", "Its runs, timed or not, include those on the perfect crystal, and any on an element, but not those behind its hull of competing phases."]}}